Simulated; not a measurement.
{"formula": "Zr3Rh5Si2", "space_group": "P4/mbm", "property": "orbital make-up of the electronic states", "method": {"name": "r²SCAN, with Löwdin's projections of the states", "program": "our DFT code", "known_error": "In our tests on 61 crystals, our DFT code and VASP agreed within 0.05 eV on a centre and 1 point on a share nine times in ten, but another choice of orbitals often changes a share by 10 to 60% of itself, and typically moves a centre by 0.1 eV, or by 0.3 for an early metal's d and 0.7 for a metal's p."}, "notes": ["Our DFT code projects the states on free atoms' orbitals, made orthogonal by Löwdin's method, and our own script averages over energy, so counts and shares are approximate.", "A shell's centre is the mean energy of the middle 80% of its filled states, over all its element's atoms, and its marks are the means around their 10% and 90% points. Its count includes its share of the bonds, so a formally empty shell has one too.", "Energies are from the Fermi level, and states are counted down to −12 eV, or −17 for Zr 4d and Si 3p. A shell may have gaps between its marks, so its centre is a mean and needn't be a level. Weight in a distant band can pull a mark far out, and the centre too.", "Densities of states are of both spins, and are converged to about 5%, except beside narrow peaks and in dips. Those at the Fermi level are averaged over about 0.1 eV, so beside a steep edge they take in its tail.", "The rest of the states lies in shells that aren't named, such as most elements' outer s, or in no orbital, as between the atoms. Most metals' empty p shells aren't projected on, so their neighbours' counts and shares take in part of that weight."], "values": {"filled_shells": {"Zr 4d": {"electrons_per_atom": 2.9, "centre_eV": -2.89, "lower_mark_eV": -5.6, "upper_mark_eV": -0.6}, "Rh 4d": {"electrons_per_atom": 8.3, "centre_eV": -3.32, "lower_mark_eV": -5.4, "upper_mark_eV": -1.6}, "Si 3p": {"electrons_per_atom": 2.7, "centre_eV": -4.71, "lower_mark_eV": -6.5, "upper_mark_eV": -1.3}}, "states_at_the_fermi_level_per_eV_per_atom": 0.6, "mean_states_per_eV_per_atom_in_ranges_from_the_fermi_level": {"−1.5 to 0 eV": 0.48, "−0.3 to 0 eV": 0.46, "0 to 0.3 eV": 0.69, "0 to 1.5 eV": 0.79}, "shares_at_the_fermi_level_percent": {"Zr 4d": 44, "Rh 4d": 35, "Si 3p": 10, "the rest": 11}, "states_at_the_fermi_level_per_eV_per_atom_of_its_element": {"Zr 4d": 0.88, "Rh 4d": 0.42, "Si 3p": 0.3}}, "structure": {"cell": {"a": 9.355, "c": 3.636}, "sites": [["Zr", "2a", 0, 0, 0], ["Zr", "4g", 0.173, 0.673, 0], ["Rh", "2c", 0, 0.5, 0.5], ["Rh", "8j", 0.0697, 0.2129, 0.5], ["Si", "4g", 0.376, 0.876, 0]], "relaxed_in": "r²SCAN", "starting_structure": "a calculated one from the Alexandria database"}, "ground_state": {"method": "r²SCAN", "program": "our DFT code", "energy_above_hull_meV_per_atom": 79, "magnetic_order": "none"}, "notes_on_the_results": {"notes": ["Within 1.5 eV of the Fermi level the density of states, per eV and atom and averaged over about 0.1 eV, is highest (1.09) at +1.00 eV. It stays above half of that from −0.08 to +1.33 eV. Within 1.5 eV of the Fermi level it is lowest (0.33) at −0.55 eV."]}, "run_times": {"this_property": ["Our DFT code, r²SCAN single point with density of states (20 atoms, 160 k-points, 882-point k-mesh for the density of states): 1.8 min on 16 vCPUs (Intel Xeon)."]}}